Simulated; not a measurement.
{"formula": "Mg2Co5GeB2", "space_group": "P4/mbm", "property": "plasma frequency and Fermi velocity", "method": {"name": "r²SCAN", "program": "The DFT code and BoltzTraP2 26.3.1", "known_error": "In our tests on 28 metals, its plasma frequencies missed the measured ones by 13% in the median and were mostly too high, most of all in the magnets Fe and FeSn, at 1.7 and 2.6 times the measured."}, "notes": ["BoltzTraP2 interpolated the bands from 1152 irreducible k-points. The sums over the Fermi surface are at 300 K, without spin–orbit coupling. The plasma frequency is Drude's, unscreened. All electrons are taken to have one mean free path λ, which isn't calculated. Correlations that make electrons heavier are left out.", "These are the figures of the magnetic order that is given, and can change much with that order.", "The remaining notes are on the crystal's structure and ground state.", "r²SCAN puts the magnetic metals Cr, Fe and Co too low in energy beside many of their compounds, so one that has been made can seem unstable, most of all where that element is among its competing phases."], "caution": "The crystal's structure or ground state is in some doubt; see the notes after the results.", "structure": {"cell": {"a": 8.682, "c": 2.797}, "sites": [["Mg", "4g", 0.1753, 0.6753, 0], ["Co", "2c", 0, 0.5, 0.5], ["Co", "8j", 0.0699, 0.218, 0.5], ["Ge", "2a", 0, 0, 0], ["B", "4g", 0.378, 0.878, 0]], "relaxed_in": "r²SCAN", "starting_structure": "a calculated one from the Alexandria database"}, "values": {"plasma_frequency_eV": 2.56, "rms_fermi_velocity_1e5_m_per_s": 3.1, "resistivity_times_mean_free_path_1e-16_ohm_m2": 26.1, "lowest_plasma_frequency_eV": 2.06, "highest_plasma_frequency_eV": 3.33, "resistivity_times_mean_free_path_along_best_axis_1e-16_ohm_m2": 15.6, "resistivity_times_mean_free_path_along_worst_axis_1e-16_ohm_m2": 39.2}, "ground_state": {"method": "r²SCAN", "program": "dft", "energy_above_hull_meV_per_atom": 25, "magnetic_order": "antiferromagnetic", "kind_of_order_is_decided_in_this_method": false}, "notes_on_the_results": {"notes": ["The plasma frequency is 2.06 eV in the ab plane and 3.33 along c, with a root mean square of 2.56. On their own k-mesh, these sums have 0.27 states per eV and atom at the Fermi level.", "The resistivity times λ is 39.2 × 10⁻¹⁶ Ω m² in the ab plane and 15.6 along c, with a harmonic mean of 26.1.", "The remaining notes are on the crystal's structure and ground state.", "The magnetic order is undecided, since the lowest states are too close to rank with confidence. DFT often gives a metal weak moments that the real one lacks, so this one's may not be real."]}, "run_times": {"this_property": ["r²SCAN single point with band energies, 10 runs (20 atoms, 384 k-points, spin-polarised): from 34 s (bands at 78 k-points) to 75 s (bands at 320 k-points) on 16 vCPUs (AMD EPYC), summing to 10 min.", "BoltzTraP2, band interpolation and Boltzmann transport, 4 runs (20 atoms, 20 bands): from 6 s (168 irreducible k-points) to 11 s (1,152 irreducible k-points) on 4 vCPUs (Intel Xeon), summing to 31 s.", "Together these used 2.7 vCPU-hours."]}}